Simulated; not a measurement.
{"property": "binding energies and charge levels of a defect pair", "host": "wurtzite ZnO", "formula": "ZnO", "space_group": "P6_3mc", "defect": "N on a site of O next to S on a site of O", "symbol": "N_O–S_O", "method": "The defects' values and the gaps are calculated by DFT, and not measured. The main ones are the hybrid HSE06's, with PBE0's and r²SCAN's beside them where those were obtained. The program is the DFT code, a plane-wave PAW code, at 420 eV, with one mean-value k-point in each supercell. In every functional the cell is held at r²SCAN's lattice, and the host's sites and the distances between them are r²SCAN's. At each charge r²SCAN relaxed many starts in the small cell (sites, bonds made or broken, spins and random moves), and the best of those in the main cell. HSE06 then relaxed the best few at the charges that might be stable, with further starts where a carrier might settle on one atom. PBE0, whose gap is wider, relaxed HSE06's lowest states again. Charged cells have Kumagai and Oba's correction (Phys. Rev. B 89, 195205), by our own code, with the static permittivity. Band edges are the perfect crystal's in the same functional, a hybrid's from a coarse mesh plus r²SCAN's change to a fine one, and they aren't shifted to the measured gap. As a check of the size, r²SCAN's lowest structures were relaxed again in the large cell. There is no spin–orbit coupling, dispersion term or vibrational energy. Each run's spin is collinear and fixed. Open shells with no net spin were tried only on dangling bonds in a covalent crystal, or where some moments had turned over by themselves. Holes on separate anions were mostly tried only with parallel spins, so their net spin is undecided.", "known_error": "Against 60 measured levels of pairs, most of them in Si and none a deep one in an oxide, this method's HSE06 missed by 0.09 eV on average and by at most 0.42, so close levels or spins may be in the wrong order, and 14 of the 60 came out metastable or at or beyond a band's edge. Against 18 measured binding energies HSE06 missed by 0.21 eV on average and by at most 0.74, nearly always binding too strongly. Other functionals' values weren't checked against measurements. Levels in wide-gap oxides and nitrides are probably less sure, since they move with the share of exact exchange. The large cell moved about 95% of r²SCAN's levels and bindings by 0.09 eV or less, though it tends to move a layered host's further. Searching 61 defects again, with three times the random moves, found a lower state in HSE06 for 5 of them, by 0.2 to 0.5 eV, and at 7 of 183 stable charges.", "definitions": "The two parts are nearest neighbours of their kinds of site, and an interstitial lies beside its partner or on an atom beside it. A binding energy is the separate parts' energy less the pair's, so it's positive where they attract. At a fixed charge the parts share it in the cheapest way that their counted states allow, which may leave a hole (h⁺) or an electron (e⁻) to the crystal. At a given Fermi level each has its own stable charge, and electrons come and go at that level. A neutral defect is the lowest of its neutral state and its charged ones with their carriers given to the crystal, at the band's edge or self-trapped. Each charge has the lowest sites, shape and spin that were found for it, so a level may join states on unlike sites. Levels are thermodynamic. Stable charges, structures and unlabelled values are HSE06's. A level at or just beyond an edge is of a localised state, and may lie inside the real gap, above all where HSE06's is too narrow. Another functional's values are for the same charges, from its own valence band, and may lie outside its own gap. They're left out where no such state was obtained in it, or its lowest isn't counted. A state isn't counted if a carrier has over 30% of its weight spread on the far half of the atoms, so shallow, hydrogen-like levels are missing, and such a donor or acceptor shows as charged across the gap. Nor is one in which the host breaks down at an extreme charge, by joining its anions with more holes than the parts bring or by further atoms leaving their sites, though most that have a milder charge's shape do count, as do most pairs with v_O at +2. Such states weren't searched in full. A state's energy is its cell's less the perfect cell's, with its electrons exchanged at the valence band's top and no reservoir for its atoms. Its nearest atoms are in Å from its middle. An atom's moment is the spin in its share of the cell, which can be a neighbour's dangling bond's. A small v is a vacancy.", "notes_with_values_in_HSE06_unless_they_name_another_method": ["Some of these results are doubtful; see the notes after them."], "band_gap_eV": {"HSE06": 2.53, "PBE0": 3.21, "r2SCAN": 1.24}, "binding_energies": {"at_fixed_charge": [{"reaction": "N_O(+3) + S_O(0) + h⁺ → N_O–S_O(+4)", "binding_eV": {"HSE06": 0.9}}, {"reaction": "N_O(+3) + S_O(0) → N_O–S_O(+3)", "binding_eV": {"HSE06": 0.71, "PBE0": 0.7, "r2SCAN": 0.7, "r2SCAN_in_the_large_cell": 0.75}}, {"reaction": "N_O(+2) + S_O(0) → N_O–S_O(+2)", "binding_eV": {"HSE06": 1.08, "PBE0": 1.07}}, {"reaction": "N_O(+1) + S_O(0) → N_O–S_O(+1)", "binding_eV": {"HSE06": 0.83, "PBE0": 0.82, "r2SCAN": 0.18, "r2SCAN_in_the_large_cell": 0.2}}, {"reaction": "N_O(0) + S_O(0) → N_O–S_O(0)", "binding_eV": {"HSE06": 0.24, "PBE0": 0.23, "r2SCAN": 0.19, "r2SCAN_in_the_large_cell": 0.19}}, {"reaction": "N_O(-1) + S_O(0) → N_O–S_O(-1)", "binding_eV": {"HSE06": 0.01, "PBE0": 0.01, "r2SCAN": 0.0, "r2SCAN_in_the_large_cell": -0.01}}], "by_fermi_level_in_HSE06": [{"fermi_level": "the valence band's top", "reaction": "N_O(+3) + S_O(+2) + e⁻ → N_O–S_O(+4)", "doubt": "Undecided, since in HSE06 it would move by +0.6 eV with the rearranged states that aren't counted.", "binding_eV": {"HSE06": 0.74}}, {"fermi_level": "mid-gap", "reaction": "N_O(0) + S_O(0) → N_O–S_O(0)", "binding_eV": {"HSE06": 0.24}}, {"fermi_level": "the conduction band's bottom", "reaction": "N_O(-1) + S_O(0) → N_O–S_O(-1)", "binding_eV": {"HSE06": 0.01}}], "between_neutral_defects_in_HSE06": {"binding_eV": {"HSE06": 0.24}, "with_their_carriers_in_the_crystal": []}, "further_apart_in_r2SCAN": {"charge": -1, "about": "Some pairings beyond nearest neighbours, on the nearest pair's kinds of site, each relaxed once at its spin, with no search. A negative energy means that it's bound more strongly.", "pairings": [{"sites_apart_Å": 4.56, "energy_above_the_nearest_pair_eV": {"r2SCAN": -0.02}}, {"sites_apart_Å": 4.56, "energy_above_the_nearest_pair_eV": {"r2SCAN": -0.01}}]}}, "stable_charges_in_HSE06": [4, 3, 2, 1, 0, -1], "charge_transition_levels": [{"transition": "(+4/+3)", "above_valence_band_eV": {"HSE06": 0.19, "PBE0": 0.56, "r2SCAN": -0.61, "r2SCAN_in_the_large_cell": -0.59}, "below_conduction_band_in_HSE06_eV": 2.34}, {"transition": "(+3/+2)", "above_valence_band_eV": {"HSE06": 0.42, "PBE0": 0.78, "r2SCAN": -0.71, "r2SCAN_in_the_large_cell": -0.71}, "below_conduction_band_in_HSE06_eV": 2.11}, {"transition": "(+2/+1)", "above_valence_band_eV": {"HSE06": 0.58, "PBE0": 0.95, "r2SCAN": -0.34, "r2SCAN_in_the_large_cell": -0.32}, "below_conduction_band_in_HSE06_eV": 1.95}, {"transition": "(+1/0)", "above_valence_band_eV": {"HSE06": 0.95, "PBE0": 1.31, "r2SCAN": -0.11, "r2SCAN_in_the_large_cell": -0.09}, "below_conduction_band_in_HSE06_eV": 1.58}, {"transition": "(0/-1)", "above_valence_band_eV": {"HSE06": 1.62, "PBE0": 1.99, "r2SCAN": 0.83, "r2SCAN_in_the_large_cell": 0.84}, "below_conduction_band_in_HSE06_eV": 0.91}], "parts_alone": {"N_O": {"stable_charges_in_HSE06": [3, 0, -1], "charge_transition_levels": [{"transition": "(+3/0)", "above_valence_band_eV": {"HSE06": 0.49, "PBE0": 0.86, "r2SCAN": -0.55, "r2SCAN_in_the_large_cell": -0.56}, "below_conduction_band_in_HSE06_eV": 2.04}, {"transition": "(0/-1)", "above_valence_band_eV": {"HSE06": 1.39, "PBE0": 1.76, "r2SCAN": 0.65, "r2SCAN_in_the_large_cell": 0.64}, "below_conduction_band_in_HSE06_eV": 1.14}], "levels_of_metastable_charges_between": [{"transition": "(+3/+2)", "above_valence_band_eV": {"HSE06": 0.79, "PBE0": 1.16}, "below_conduction_band_in_HSE06_eV": 1.74}, {"transition": "(+2/+1)", "above_valence_band_eV": {"HSE06": 0.33, "PBE0": 0.7}, "below_conduction_band_in_HSE06_eV": 2.2}, {"transition": "(+1/0)", "above_valence_band_eV": {"HSE06": 0.35, "PBE0": 0.72, "r2SCAN": -0.1, "r2SCAN_in_the_large_cell": -0.1}, "below_conduction_band_in_HSE06_eV": 2.18}]}, "S_O": {"stable_charges_in_HSE06": [2, 0], "charge_transition_levels": [{"transition": "(+2/0)", "above_valence_band_eV": {"HSE06": 0.08, "PBE0": 0.45}, "below_conduction_band_in_HSE06_eV": 2.45}], "levels_of_metastable_charges_between": [{"transition": "(+2/+1)", "above_valence_band_eV": {"HSE06": 0.19, "PBE0": 0.58}, "below_conduction_band_in_HSE06_eV": 2.34}]}}, "states": [{"method": "HSE06", "charge": 4, "stable_for_fermi_levels_eV": [0.0, 0.19], "net_spin_μB": 1, "structure": "One N lies 0.61 Å from a 4-fold site of O, with 1 S at 1.56 Å, 3 Zn at 2.02 to 2.20 Å and 1 O at 2.53 Å. One S lies between the sites, with 1 N at 1.56 Å, 1 O at 1.57 Å and 2 Zn at 2.61 to 2.67 Å. A 4-fold site of O is empty, 2.68 Å from the N and 1.54 Å from the S. Those two atoms are 1.56 Å apart. Of the host's other atoms, these have drawn apart: Zn–O from 1.97 to 2.74 Å. Its largest moments, in μB, are 0.43 on S, 0.29 on N and 0.11 on O.", "energy_eV": {"HSE06": -152.216}, "of_which_Kumagai_Oba_correction_eV": 3.05, "nearest_atoms": ["N 1.36 0.14 0.04", "S -0.05 -0.49 -0.16", "O 0.09 -2.05 -0.02", "Zn 0.70 1.76 1.05", "Zn 2.25 -1.47 0.93", "Zn 1.93 0.37 -2.07", "Zn -3.25 1.49 0.87", "Zn -1.29 0.35 -2.46", "Zn -1.67 -2.06 1.16"]}, {"method": "HSE06", "charge": 3, "stable_for_fermi_levels_eV": [0.19, 0.42], "net_spin_μB": 0, "structure": "One N lies 0.61 Å from a 4-fold site of O, with 1 S at 1.65 Å and 3 Zn at 1.97 to 2.04 Å. One S lies between the sites, with 1 N at 1.65 Å, 1 O at 1.65 Å and 4 Zn at 2.42 to 2.72 Å. A 4-fold site of O is empty, 2.67 Å from the N and 1.41 Å from the S. Those two atoms are 1.65 Å apart. Of the host's other atoms, these have drawn apart: Zn–O from 1.97 to 2.71 Å.", "energy_eV": {"HSE06": -152.023}, "of_which_Kumagai_Oba_correction_eV": 1.769, "nearest_atoms": ["N 1.40 0.15 0.01", "S -0.13 -0.47 -0.12", "O 0.13 -2.09 -0.10", "Zn 0.77 1.68 1.06", "Zn 2.20 -1.46 0.89", "Zn 1.96 0.35 -1.95", "Zn -1.17 0.26 -2.24", "Zn -3.20 1.45 0.88", "Zn -1.58 -1.93 1.14"], "next_state_found": {"method": "HSE06", "higher_by_eV": {"HSE06": 0.36}, "net_spin_μB": 2, "structure": "One N lies 0.97 Å from a 4-fold site of O, with 1 S at 1.57 Å and 3 Zn at 2.13 to 2.32 Å. One S lies 0.78 Å from a 4-fold site of O, with 1 N at 1.57 Å, 5 Zn at 2.49 to 3.18 Å and 3 O at 2.89 to 3.11 Å. Those two atoms are 1.57 Å apart. Its largest moments, in μB, are 0.81 on N and 0.74 on S."}}, {"method": "HSE06", "charge": 2, "stable_for_fermi_levels_eV": [0.42, 0.58], "net_spin_μB": 1, "structure": "One N lies 0.90 Å from a 4-fold site of O, with 1 S at 1.67 Å and 3 Zn at 2.05 to 2.09 Å. One S lies 0.77 Å from a 4-fold site of O, with 1 N at 1.67 Å, 3 Zn at 2.33 to 2.38 Å and 1 O at 2.94 Å. Those two atoms are 1.67 Å apart. Its largest moments, in μB, are 0.42 on N and 0.34 on S.", "energy_eV": {"HSE06": -151.604}, "of_which_Kumagai_Oba_correction_eV": 0.843, "nearest_atoms": ["N -0.42 -0.72 0.01", "S 0.42 0.72 -0.01", "Zn -2.28 -0.51 0.82", "Zn 1.27 -1.18 1.13", "Zn -0.58 -1.52 -1.91", "Zn -0.97 2.33 0.93", "Zn 0.99 1.19 -2.28"], "next_state_found": {"method": "HSE06", "higher_by_eV": {"HSE06": 1.57}, "net_spin_μB": 3, "structure": "One N lies on a 4-fold site of O, with 4 Zn at 1.99 to 2.18 Å. One S lies on a 4-fold site of O, with 4 Zn at 2.28 to 2.35 Å. Those two atoms are 3.07 Å apart. Its largest moments, in μB, are 1.37 on N and 0.44 on S."}}, {"method": "HSE06", "charge": 1, "stable_for_fermi_levels_eV": [0.58, 0.95], "net_spin_μB": 0, "structure": "One N lies 0.82 Å from a 4-fold site of O, with 1 S at 1.81 Å and 3 Zn at 1.94 to 2.01 Å. One S lies 0.65 Å from a 4-fold site of O, with 1 N at 1.81 Å and 4 Zn at 2.29 to 2.68 Å. Those two atoms are 1.81 Å apart.", "energy_eV": {"HSE06": -151.022}, "of_which_Kumagai_Oba_correction_eV": 0.243, "nearest_atoms": ["N -0.44 -0.79 0.01", "S 0.44 0.79 -0.01", "Zn 1.12 -1.21 1.10", "Zn -2.29 -0.50 0.73", "Zn -0.66 -1.44 -1.88", "Zn -1.02 2.33 0.83", "Zn 0.85 1.24 -2.23", "Zn 2.60 2.16 0.80"], "next_state_found": {"method": "HSE06", "higher_by_eV": {"HSE06": 0.21}, "net_spin_μB": 0, "structure": "One N lies 0.48 Å from a 4-fold site of O, with 1 S at 1.84 Å and 4 Zn at 2.05 to 2.14 Å. One S lies 0.89 Å from a 4-fold site of O, with 1 N at 1.84 Å and 4 Zn at 2.26 to 2.68 Å. Those two atoms are 1.84 Å apart."}}, {"method": "HSE06", "charge": 0, "stable_for_fermi_levels_eV": [0.95, 1.62], "net_spin_μB": 1, "structure": "One N lies on a 4-fold site of O, with 4 Zn at 1.97 to 1.98 Å. One S lies on a 4-fold site of O, with 4 Zn at 2.25 to 2.29 Å. Those two atoms are 3.15 Å apart. Its largest moments, in μB, are 0.67 on N and 0.10 on S.", "energy_eV": {"HSE06": -150.076}, "of_which_Kumagai_Oba_correction_eV": 0, "nearest_atoms": ["N 0.00 0.89 1.30", "S 0.00 -0.89 -1.30", "Zn 1.67 1.79 1.83", "Zn 0.00 -1.00 1.86", "Zn -1.67 1.79 1.83", "Zn 0.00 1.27 -0.65", "Zn -1.82 -2.03 -0.63", "Zn 1.82 -2.03 -0.63", "Zn 0.00 -0.96 -3.58"]}, {"method": "HSE06", "charge": -1, "stable_for_fermi_levels_eV": [1.62, 2.53], "net_spin_μB": 0, "structure": "One N lies on a 4-fold site of O, with 4 Zn at 1.90 to 1.91 Å. One S lies on a 4-fold site of O, with 4 Zn at 2.23 to 2.28 Å. Those two atoms are 3.38 Å apart.", "energy_eV": {"HSE06": -148.455}, "of_which_Kumagai_Oba_correction_eV": 0.102, "nearest_atoms": ["N -0.83 1.47 0.01", "S 0.83 -1.47 -0.01", "Zn -0.98 -0.29 0.69", "Zn -2.40 2.36 0.62", "Zn 0.78 2.29 0.61", "Zn -0.79 1.38 -1.90", "Zn 0.84 -3.57 0.73", "Zn 2.63 -0.34 0.70", "Zn 0.82 -1.40 -2.26"], "next_state_found": {"method": "HSE06", "higher_by_eV": {"HSE06": 0.05}, "net_spin_μB": 0, "structure": "One N lies on a 4-fold site of O, with 4 Zn at 1.90 Å. One S lies on a 4-fold site of O, with 4 Zn at 2.23 to 2.28 Å. Those two atoms are 3.35 Å apart."}}], "search": {"charges_tried": [-3, -2, -1, 0, 1, 2, 3, 4, 5], "r2SCAN_relaxations_in_the_small_cell": 482, "r2SCAN_relaxations_in_the_main_cell": 54, "HSE06_relaxations": 37}, "host_crystal": {"lattice": "relaxed in r²SCAN", "primitive_cell_Å": ["3.2351 0.0000 0.0000", "-1.6176 2.8017 0.0000", "0.0000 0.0000 5.2112"], "atoms_Å": ["Zn 0.0000 1.8678 5.2096", "Zn 1.6176 0.9339 2.6040", "O 0.0000 1.8678 1.9767", "O 1.6176 0.9339 4.5823"], "static_permittivity_in_r2SCAN_xx_yy_zz": [8.8, 8.8, 9.7], "supercells": {"small": {"atoms": 72, "nearest_image_Å": 10}, "main": {"atoms": 140, "nearest_image_Å": 12.4, "matrix": [[2, 4, -1], [1, -3, -1], [-4, -3, -1]], "k_point": [0.23, -0.23, 0.25]}, "large": {"atoms": 280, "nearest_image_Å": 16}}}, "notes_on_the_results": {"notes_with_values_in_HSE06_unless_they_name_another_method": ["N_O–S_O(+4) has a charge correction of 3.1 eV, so its energy is less sure.", "N_O–S_O(+4) fits a point charge poorly, so its correction may be off by 0.2 eV, by a rough estimate.", "In HSE06, for Fermi levels from 0.00 to 0.38 eV, the atoms of N_O–S_O are lowest at the charge +5, by up to 0.57 eV, with an atom on or near another's site. That is taken as another defect and isn't counted, so the charges that are given as stable there are only metastable. There: One Zn lies between the sites, with 4 O at 1.91 to 2.17 Å, 1 S at 2.60 Å and 4 Zn at 2.61 to 2.70 Å. One N lies on a 4-fold site of O, with 1 S at 1.53 Å, 3 Zn at 2.05 to 2.08 Å and 2 O at 2.50 to 2.60 Å. One S lies 0.96 Å from a 4-fold site of Zn, with 1 N at 1.53 Å, 2 O at 1.59 to 1.62 Å and 1 Zn at 2.60 Å. A 4-fold site of O is empty, 2.41 Å from the Zn, 3.11 Å from the N and 1.89 Å from the S. Of the host's other atoms, these have drawn apart: Zn–O from 1.98 to 3.20 Å and O–Zn from 1.97 to 2.88 Å.", "N_O(+3) has more of the host's atoms off their sites than at -1, so its further carriers may be held by the rearranged host as much as by the defect.", "S_O(+2) has more of the host's atoms off their sites than at 0, so its further carriers may be held by the rearranged host as much as by the defect."]}, "run_times": ["search of many r²SCAN relaxations, four at a time, in the small cell, 11 runs (72 atoms): 369 to 1,529 s each on 16 vCPUs (AMD EPYC).", "r²SCAN relaxation, in the main cell, 59 runs: 35 to 295 s each on 8 vCPUs (AMD EPYC, Intel Xeon).", "HSE06 band edges, in the primitive cell (4 atoms): 8 s on 32 vCPUs (AMD EPYC).", "r²SCAN band edges, in the primitive cell, 2 runs (4 atoms): 5 to 10 s each on 32 vCPUs (AMD EPYC).", "HSE06 relaxation, in the main cell, 38 runs: 5 to 34 s each on one H100.", "r²SCAN relaxation, in the large cell: 57 s on 32 vCPUs (AMD EPYC).", "r²SCAN relaxation, in the large cell, 6 runs: 5 to 15 s each on one H100.", "PBE0 relaxation, in the main cell, 7 runs: 5 to 10 s each on one H100.", "PBE0 band edges, in the primitive cell (4 atoms): 7 s on 32 vCPUs (AMD EPYC)."]}